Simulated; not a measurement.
{"formula": "Li3Ni(PO4)2", "space_group": "C2/m", "property": "orbital make-up of the electronic states", "method": {"name": "r²SCAN+U (U = 2.4 eV on Ni), with Löwdin's projections of the states", "program": "our DFT code", "known_error": "In our tests on eleven compounds of Cr to Ni, VASP's U, which acts on other orbitals than our DFT code's, gave the d states 1 to 9 points more of the valence edge, in one made the lowest empty state another band's, and moved the d states' centre up by up to 0.4 eV and the anion's p down by up to 0.6 in the five where those were compared, while another choice of orbitals often changes a share by 10 to 60% of itself."}, "notes": ["Our DFT code projects the states on free atoms' orbitals, made orthogonal by Löwdin's method, and our own script averages over energy, so counts and shares are approximate.", "A shell's centre is the mean energy of the middle 80% of its filled states, over all its element's atoms, and its marks are the means around their 10% and 90% points. Its count includes its share of the bonds, so a formally empty shell has one too.", "What a shell has below the lowest energy that is counted, as in the 2s bands of N, O and F, is left out, so its count can be short.", "Energies are from the Fermi level, and states are counted down to −12 eV. A shell may have gaps between its marks, so its centre is a mean and needn't be a level. Weight in a distant band can pull a mark far out, and the centre too.", "The U lowers the filled states of the shell that it acts on and raises the empty ones, so these figures depend on its size.", "Densities of states are of both spins, and are converged to about 5%, except beside narrow peaks and in dips. Those at the Fermi level are averaged over about 0.1 eV, so beside a steep edge they take in its tail.", "The rest of the states lies in shells that aren't named, such as most elements' outer s, or in no orbital, as between the atoms. Most metals' empty p shells aren't projected on, so their neighbours' counts and shares take in part of that weight.", "The remaining notes are on the crystal's structure and ground state.", "r²SCAN+U can choose the wrong magnetic order, or give one to a crystal that really has none."], "caution": "The crystal's structure or ground state is in some doubt; see the notes after the results.", "values": {"filled_shells": {"Ni 3d": {"electrons_per_atom": 8.1, "centre_eV": -2.87, "lower_mark_eV": -5.4, "upper_mark_eV": -1.0}, "P 3p": {"electrons_per_atom": 1.0, "centre_eV": -5.17, "lower_mark_eV": -6.3, "upper_mark_eV": -2.6}, "O 2p": {"electrons_per_atom": 5.1, "centre_eV": -2.96, "lower_mark_eV": -6.4, "upper_mark_eV": -0.7}}, "states_at_the_fermi_level_per_eV_per_atom": 0.19, "mean_states_per_eV_per_atom_in_ranges_from_the_fermi_level": {"−1.5 to 0 eV": 0.6, "−0.3 to 0 eV": 0.26, "0 to 0.3 eV": 0.22, "0 to 1.5 eV": 0.047}, "shares_at_the_fermi_level_percent": {"O 2p": 83, "Ni 3d": 15, "the rest": 2}, "states_at_the_fermi_level_per_eV_per_atom_of_its_element": {"Ni 3d": 0.39, "P 3p": 0.006, "O 2p": 0.28}}, "structure": {"cell": {"a": 8.039, "b": 5.364, "c": 6.163, "beta": 90.02}, "sites": [["Li", "2a", 0, 0, 0], ["Li", "4i", 0.3236, 0, 0.765], ["Ni", "2c", 0, 0, 0.5], ["P", "4i", 0.3531, 0, 0.2623], ["O", "4i", 0.2425, 0, 0.4658], ["O", "4i", 0.2489, 0, 0.0578], ["O", "8j", 0.0305, 0.2683, 0.7348]], "relaxed_in": "r²SCAN+U (U = 2.4 eV on Ni)", "starting_structure": "a calculated one from the Alexandria database"}, "ground_state": {"method": "r²SCAN+U", "program": "our DFT code", "energy_above_hull_meV_per_atom": 75, "magnetic_order": "ferromagnetic"}, "notes_on_the_results": {"notes": ["Within 1.5 eV of the Fermi level the density of states, per eV and atom and averaged over about 0.1 eV, is highest (0.93) at −0.60 eV. Within 1.5 eV of the Fermi level it is lowest (0.000) at the upper end of that range.", "The remaining notes are on the crystal's structure and ground state.", "The electrons with a U may settle in several states, and this is the lowest that a search found in this cell.", "The ground state's Fermi level lies about 0.5 eV below a gap of about 3.1 eV, with 1 hole between them for every 14 atoms.", "The crystal comes out as a metal with its U, which suits insulators: a U favours moments, and an order of charges or orbitals that would open a gap can be missed."]}, "run_times": {"this_property": ["Our DFT code, r²SCAN+U single point with density of states (14 atoms, 384 k-points, 2,475-point k-mesh for the density of states, spin-polarised): 1.9 min on 16 vCPUs (Intel Xeon)."]}}